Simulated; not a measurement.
{"material": "amorphous Hf₅₀Ti₂₂Zr₁₈Si₁₀ oxide", "family": "amorphous high-κ oxides", "design": {"base": "Hf", "second": "Zr", "second_percent": 18, "third": "Si", "third_percent": 10, "fourth": "Ti", "fourth_percent": 22, "nitrogen": 0}, "nominal_atomic_percent": {"Hf": 16.67, "O": 66.67, "Si": 3.33, "Ti": 7.33, "Zr": 6.0}, "method": "One cell of this glass, which learned potentials quenched from the melt and DFT then relaxed. One cell's values scatter about the glass's. Springs kept the hot anions from pairing. So fast a quench leaves more disorder than a real glass has, and the composition may really crystallise or unmix. VASP then calculated the cells in r²SCAN+rVV10 at one k-point, without spin. A cell counts as relaxed if no force is over 0.15 eV/Å. A learned potential proposes how the ions follow a strain or a field, and directions in which it slides are pinned. That can leave one cell's modulus a fifth too high. The moduli are Voigt's averages, an upper bound. Neighbours are counted within 1.32 times the cation's usual distance to its three nearest anions, and their means are over the cations. The mean bond length averages each kind of bond's median. The formation energy is from the elements' crystals and molecules, whose runs had their own cutoff and k-meshes, with no correction. The electrons' responses are plain r²SCAN's. The spectrum is of independent electrons on a finer mesh, with the empty bands raised by HSE06's shift. Tauc's line is fitted where α is 30,000 to 200,000 per cm, and no gap is given where it ends well below the cells' lowest transitions. The index is at 633 nm, from ε∞ in a finite field, with that spectrum's dispersion.", "check_against_measurements": {"summary": "Against measurements on dense films and bulk glasses of oxides and oxynitrides, this method's mean error, and its root-mean-square error in a change, were: density 1% low and 5% (45 cases); Young's modulus 18% low and 21% (29 cases); index 1% high and 3% (34 cases); dielectric constant κ 3% low and 37% (76 cases); Tauc gap 13% low and 23% (31 cases, and 1 with no value). Over amorphous materials of all sorts, they were 1% high and 2% for 50 bond lengths, and 1% high and 13% for 53 coordination numbers. No formation energy or thermal conductivity was compared.", "properties": {"density": {"bar": "met", "least_change_taken_as_resolved": "12%"}, "Young's modulus": {"bar": "missed, with an error in a change of 21% (23% among films), against a bar of 11% and 64% for predicting no change", "least_change_taken_as_resolved": "26%"}, "refractive index": {"bar": "missed, with an error in a change of 4.1% among films, against a bar of 3.5% and 19% for predicting no change", "least_change_taken_as_resolved": "7%"}, "dielectric constant κ": {"bar": "missed, with an error in a change of 37% (45% among films), against a bar of 15% and 90% for predicting no change", "least_change_taken_as_resolved": "57%"}, "Tauc gap": {"bar": "missed, with an error in a change of 23%, against a bar of 9% and 39% for predicting no change", "least_change_taken_as_resolved": "26%"}, "mean bond length": {"bar": "missed, with an error in a change of 2.7% among films, against a bar of 2% and 22% for predicting no change", "least_change_taken_as_resolved": "4%"}, "mean coordination number": {"bar": "missed, with an error in a change of 13% (15% among films), against a bar of 10% and 69% for predicting no change", "least_change_taken_as_resolved": "17%"}}}, "atoms_in_the_cell": {"Hf": 16, "O": 66, "Si": 4, "Ti": 7, "Zr": 6}, "density_g_per_cm3": 7.02, "youngs_modulus_gpa": 142.07, "mean_coordination": 6.061, "mean_bond_length_angstrom": 2.047, "formation_energy_ev_per_atom": -3.542, "bulk_modulus_gpa": 97.809, "shear_modulus_gpa": 56.471, "failures": [], "structure_from_the_learned_potential": {"cubic_cell_side_angstrom": 10.524, "positions_angstrom": {"Hf": [[9.553, 7.745, 6.461], [1.857, 2.426, 0.163], [7.557, 4.452, 2.942], [8.965, 5.065, 8.373], [3.508, 6.176, 5.935], [1.619, 5.893, 8.763], [4.055, 10.411, 2.192], [2.6, 4.473, 3.569], [5.813, 7.268, 3.448], [5.821, 1.397, 7.934], [6.332, 6.519, 0.035], [7.686, 3.115, 0.17], [3.068, 7.243, 1.724], [6.426, 8.364, 7.185], [0.59, 10.237, 1.675], [3.687, 8.801, 9.09]], "O": [[7.998, 9.079, 5.991], [4.351, 8.743, 3.306], [0.026, 6.032, 7.252], [0.217, 8.904, 5.143], [1.766, 8.713, 2.61], [6.901, 1.476, 9.898], [1.714, 1.954, 8.72], [9.955, 0.438, 8.963], [6.153, 0.885, 5.865], [2.702, 7.993, 5.364], [6.389, 3.506, 4.701], [8.071, 4.614, 6.54], [0.057, 1.597, 0.999], [9.161, 3.181, 9.345], [1.457, 4.274, 9.971], [5.721, 8.174, 9.251], [1.773, 5.519, 5.321], [7.926, 7.008, 7.609], [2.409, 0.689, 1.335], [8.434, 10.148, 1.099], [0.493, 0.834, 3.513], [9.862, 6.584, 4.761], [4.916, 5.634, 9.445], [7.214, 8.745, 3.078], [4.314, 0.407, 9.024], [3.847, 2.812, 0.262], [2.144, 0.068, 6.3], [3.508, 0.388, 4.242], [7.952, 1.857, 7.346], [4.468, 9.341, 7.118], [9.853, 6.871, 2.017], [10.403, 8.582, 7.994], [0.98, 3.326, 4.35], [3.194, 4.783, 7.722], [3.528, 8.893, 0.577], [4.076, 1.817, 6.839], [7.5, 5.014, 9.826], [1.497, 6.173, 2.763], [9.807, 9.07, 2.827], [3.942, 2.993, 2.865], [9.982, 0.845, 6.32], [6.98, 10.109, 8.073], [5.624, 3.34, 8.371], [9.15, 4.277, 1.459], [5.79, 10.161, 1.107], [1.253, 3.654, 1.909], [1.968, 6.744, 0.082], [3.701, 3.869, 5.179], [5.477, 5.331, 6.732], [10.167, 5.977, 9.704], [3.5, 5.065, 1.632], [5.545, 1.103, 3.08], [5.389, 7.839, 5.473], [10.347, 3.547, 7.21], [5.092, 7.041, 1.511], [9.103, 3.935, 4.052], [7.819, 7.955, 0.072], [7.345, 6.328, 2.073], [6.031, 4.01, 1.39], [8.365, 0.846, 4.29], [1.95, 9.87, 8.839], [6.957, 5.846, 4.503], [0.234, 9.109, 0.087], [2.944, 7.259, 7.989], [4.06, 6.11, 3.923], [7.955, 2.321, 2.105]], "Si": [[4.758, 4.665, 8.185], [4.392, 3.722, 1.454], [6.709, 4.767, 5.715], [0.343, 9.625, 9.098]], "Ti": [[0.692, 0.119, 5.229], [2.842, 0.875, 7.853], [8.487, 8.111, 1.813], [0.362, 7.662, 3.494], [7.971, 0.469, 5.971], [9.676, 1.961, 7.954], [3.851, 9.276, 5.295]], "Zr": [[7.036, 9.89, 10.147], [7.31, 0.366, 2.659], [10.217, 2.63, 2.814], [10.439, 4.643, 5.504], [0.399, 5.396, 0.995], [4.65, 2.142, 4.771]]}}, "structure_relaxed_by_dft": {"cubic_cell_side_angstrom": 10.509, "positions_angstrom": {"Hf": [[9.545, 7.734, 6.449], [1.826, 2.419, 0.176], [7.542, 4.442, 2.929], [8.942, 5.072, 8.363], [3.502, 6.164, 5.923], [1.613, 5.892, 8.744], [4.042, 10.399, 2.173], [2.594, 4.474, 3.561], [5.804, 7.258, 3.436], [5.825, 1.392, 7.924], [6.329, 6.516, 0.039], [7.682, 3.11, 0.164], [3.067, 7.237, 1.731], [6.422, 8.339, 7.175], [0.555, 10.223, 1.687], [3.687, 8.782, 9.079]], "O": [[7.991, 9.059, 5.989], [4.343, 8.736, 3.287], [0.017, 6.015, 7.228], [0.239, 8.881, 5.145], [1.748, 8.701, 2.609], [6.898, 1.474, 9.869], [1.646, 1.933, 8.707], [9.91, 0.401, 8.952], [6.139, 0.865, 5.859], [2.708, 7.997, 5.337], [6.376, 3.477, 4.722], [8.076, 4.604, 6.525], [0.026, 1.597, 0.996], [9.145, 3.174, 9.319], [1.442, 4.266, 9.944], [5.722, 8.162, 9.243], [1.763, 5.528, 5.306], [7.92, 6.986, 7.607], [2.378, 0.688, 1.324], [8.448, 10.138, 1.114], [0.48, 0.834, 3.511], [9.833, 6.576, 4.747], [4.906, 5.634, 9.438], [7.185, 8.746, 3.069], [4.306, 0.395, 8.997], [3.823, 2.81, 0.244], [2.154, 0.069, 6.311], [3.465, 0.392, 4.229], [7.957, 1.846, 7.333], [4.469, 9.308, 7.112], [9.852, 6.87, 2.0], [10.417, 8.532, 7.994], [0.986, 3.324, 4.337], [3.188, 4.77, 7.712], [3.527, 8.892, 0.586], [4.073, 1.831, 6.84], [7.49, 5.006, 9.817], [1.494, 6.156, 2.755], [9.774, 9.054, 2.86], [3.933, 2.989, 2.855], [9.988, 0.827, 6.314], [6.969, 10.09, 8.06], [5.638, 3.343, 8.356], [9.136, 4.273, 1.45], [5.792, 10.166, 1.097], [1.256, 3.643, 1.897], [1.978, 6.744, 0.069], [3.715, 3.901, 5.176], [5.48, 5.342, 6.731], [10.158, 5.976, 9.684], [3.48, 5.065, 1.622], [5.526, 1.088, 3.096], [5.4, 7.833, 5.449], [10.353, 3.527, 7.192], [5.085, 7.037, 1.501], [9.08, 3.926, 4.051], [7.823, 7.947, 0.074], [7.338, 6.326, 2.075], [6.011, 4.017, 1.383], [8.365, 0.859, 4.288], [1.952, 9.85, 8.839], [6.929, 5.821, 4.488], [0.239, 9.078, 0.103], [2.951, 7.243, 7.948], [4.041, 6.126, 3.898], [7.922, 2.33, 2.107]], "Si": [[4.752, 4.661, 8.178], [4.374, 3.723, 1.437], [6.702, 4.751, 5.714], [0.346, 9.592, 9.096]], "Ti": [[0.714, 0.111, 5.22], [2.825, 0.893, 7.846], [8.476, 8.101, 1.819], [0.369, 7.643, 3.496], [7.972, 0.472, 5.97], [9.697, 1.955, 7.956], [3.862, 9.268, 5.28]], "Zr": [[7.047, 9.878, 10.129], [7.296, 0.372, 2.663], [10.196, 2.63, 2.818], [10.419, 4.633, 5.501], [0.404, 5.389, 0.987], [4.632, 2.141, 4.77]]}}, "run_times": ["melt and quench on the learned potential PET-MAD-S 1.6 (with VASP's single points, to correct its pressure), 6 runs (99 to 102 atoms): 3,058 to 5,900 s each on 4 vCPUs (Intel Xeon).", "r²SCAN+rVV10 relaxation in VASP, 6 runs (99 to 102 atoms): 454 to 7,724 s each on 16 vCPUs (AMD EPYC).", "r²SCAN response to a field in VASP, 4 runs (99 to 102 atoms): 1,240 to 2,937 s each on 16 vCPUs (AMD EPYC, Intel Xeon).", "r²SCAN+rVV10 force constants in VASP, 4 runs (99 to 102 atoms): 754 to 1,431 s each on 16 vCPUs (AMD EPYC, Intel Xeon).", "r²SCAN+rVV10 elastic constants in VASP, 6 runs (99 to 102 atoms): 1,137 to 3,306 s each on 16 vCPUs (AMD EPYC, Intel Xeon).", "HSE06 levels in VASP, 4 runs (99 to 102 atoms): 237 to 288 s each on 16 vCPUs (AMD EPYC, Intel Xeon).", "r²SCAN optical spectrum in VASP, 4 runs (99 to 102 atoms): 855 to 1,489 s each on 16 vCPUs (AMD EPYC)."]}